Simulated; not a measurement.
{"formula": "V2AlC", "space_group": "P6_3/mmc", "property": "dilute substitutional solute", "of": {"solute": "Hf"}, "method": {"name": "r²SCAN supercell, relaxed in a fixed cell and corrected for its strain", "program": "dft", "known_error": "In pure non-magnetic metals, plain r²SCAN missed 22 measured heats of solution by 0.13 eV on average and up to 0.5, 32 changes of volume by 0.6 Å³ and up to 3.8, with transition metals' the worst, and 18 bindings with a vacancy by 0.07 eV and up to 0.2, and all three heats at saturation were 0.3 to 0.7 eV too high; no compound was checked."}, "notes": ["One atom of Hf took the place of one of V or Al or C in a supercell of 96 atoms that repeats every 10.0 Å, and the atoms were relaxed in the fixed cell. Each of three unlike sites was calculated.", "No site between the atoms was calculated. Each relaxation kept its starting symmetry, so a lower form with less would have been missed. Zero-point motion and the entropy of vibrations are left out."], "caution": "Some of these results are doubtful; see the notes after them.", "values": {"replaces": "V", "heat_of_solution_from_its_element_eV": -0.53, "chemical_potential_of_the_replaced_atom_for_that_heat_from_its_element_eV": -0.86, "heat_of_solution_at_saturation_eV": 0.97, "change_of_volume_Å3_per_solute_atom": 7.2}, "structure": {"cell": {"a": 2.885, "c": 13.116}, "sites": [["V", "4f", "1/3", "2/3", 0.5856], ["Al", "2c", "1/3", "2/3", 0.25], ["C", "2a", 0, 0, 0]], "relaxed_in": "r²SCAN", "starting_structure": "a calculated one from the Materials Project"}, "ground_state": {"method": "r²SCAN", "program": "dft", "energy_above_hull_meV_per_atom": 0, "magnetic_order": "none"}, "notes_on_the_results": {"notes": ["Its heat of solution on V is −0.53 eV, counted from hcp Hf (space group P6_3/mmc), so dissolving it gives off heat. That is for the growth of the host that favours the solute most, with a chemical potential, counted from the element at 0 K, of −0.86 eV for V, in equilibrium with solid VAl₃ from the Materials Project and solid V₁₂Al₃C₈ from the Materials Project. It would be 0.22 eV on Al and 8.10 eV on C, in the growth that favours each. So those differences aren't site preferences. In a growth in which the host is poorest in V, the Hf prefers the site of V to that of Al by 1.26 eV. In a growth in which the host is poorest in Al, the Hf prefers the site of V to that of Al by 0.04 eV. In a growth in which the host is poorest in C, the Hf prefers the site of V to that of Al by 0.44 eV. At saturation the heat on V is 0.97 eV, with chemical potentials, counted from the elements at 0 K, of −0.78 eV for Hf and −0.14 eV for V, in equilibrium with solid Hf₂V₄Al₃C₃ from OQMD. That heat depends on how stable solid Hf₂V₄Al₃C₃ really is, for which only a predicted structure was used. The higher that is, the less dissolves.", "Relaxing moves the nearest atoms: 3 C by 0.07 Å outwards on average. By the cell's stress and the host's bulk modulus, each atom of Hf would swell the crystal by 7.2 Å³, or 61% of a mean atom's volume. For the fixed cell's strain, 0.02 eV has been taken off its energy there. For so large a misfit, larger cells changed the heats by up to 0.2 eV in our tests. No moment was put on the solute."]}, "run_times": {"this_property": ["Choice of a supercell: 2 s on 16 vCPUs (Intel Xeon).", "r²SCAN single point, 3 runs (8 atoms, 2,160 k-points): 7 to 13 s each on 4 vCPUs, summing to 32 s.", "r²SCAN single point, 6 runs (96 atoms): from 89 s (18 k-points, spin-polarised) to 5.1 min (180 k-points, spin-polarised) on 16 vCPUs (AMD EPYC), summing to 16 min.", "r²SCAN relaxation in a fixed cell, 7 runs (96 atoms, 18 k-points): from 38 s (5 steps) to 93 s (4 steps) on 16 vCPUs (AMD EPYC), summing to 8.4 min.", "Together these used 6.5 vCPU-hours.", "Its runs, timed or not, include those on the perfect crystal, but not any shared ones behind its elements' energies and its competing phases."]}}